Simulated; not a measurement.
{"formula": "Ag2CdCl6", "space_group": "P2_1/c", "property": "magnetic ground state among collinear orders", "method": {"name": "r²SCAN+rVV10", "program": "dft", "known_error": "On insulators without a U in our tests, it told rightly whether a magnet has a net moment or is an antiferromagnet in 124 of 135, missed measured ordered moments by 0.4 μB on average, and gave an order to 9 of 22 that really have none. Its competing phases and elements may have used any of our builds. Put on one zero, their energies agreed within 0.13 meV per atom in nine of ten, but about one magnetic run in fifty ended in another state."}, "notes": ["The moments are spins alone, and a site's is that within a sphere whose radius is about 0.4 of its atom's shortest bond.", "A label such as Cl1 counts that element's sites, in the structure's order."], "caution": "Some of these results are doubtful; see the notes after them.", "structure": {"cell": {"a": 6.473, "b": 5.858, "c": 12.566, "beta": 115.44}, "sites": [["Ag", "4e", 0.33, 0.0026, 0.8272], ["Cd", "2a", 0, 0, 0], ["Cl", "4e", 0.0351, 0.251, 0.3408], ["Cl", "4e", 0.3128, 0.7447, 0.4834], ["Cl", "4e", 0.3613, 0.2431, 0.1766]], "relaxed_in": "r²SCAN+rVV10", "starting_structure": "a calculated one from the Alexandria database"}, "values": {"magnetic_order": "antiferromagnetic", "kind_of_order_is_decided_in_this_method": true, "net_moment_μB_per_formula_unit": 0.0, "site_moments_μB": {"Ag": [0.25, -0.25], "Cl1": [0.09, -0.09], "Cl2": [0.09, -0.09]}, "list_of_orders": [{"order": "the ground state's order (spins opposed in none of the Ag–Ag pairs at 3.92 Å, all at 4.59 Å and none at 4.83 Å)", "energy_meV_per_magnetic_atom": -11.9}, {"order": "spins opposed in all of the Ag–Ag pairs at 3.92 Å, all at 4.59 Å and none at 4.83 Å", "energy_meV_per_magnetic_atom": -9.9}, {"order": "spins opposed in all of the Ag–Ag pairs at 3.92 Å, all at 4.59 Å and all at 4.83 Å", "energy_meV_per_magnetic_atom": -2.3}, {"order": "no moments", "energy_meV_per_magnetic_atom": 0}]}, "ground_state": {"method": "r²SCAN+rVV10", "program": "dft", "energy_above_hull_meV_per_atom": 24}, "notes_on_the_results": {"notes": ["By their coarse meshes of k-points, the list's energies can be several meV off.", "Spins are parallel out to 3.94 Å, and opposed in all of the Ag–Ag pairs at 4.57 Å and in none at 4.84 Å. The spins form (1 0 −2) layers 1.9 to 3.5 Å apart, two up and two down.", "This is the lowest state found from 14 collinear starts. The list's distances and energies, per Ag, are from rougher runs with fewer k-points, on the structure relaxed from parallel spins. With the two compared states relaxed and with the full k-points, this state lies 14.0 meV per Ag below the state without moments. In the list, the states at −2.3 and 0 are metals.", "In r²SCAN+rVV10, a gap as narrow as this crystal's is often half the real one, or less."]}}